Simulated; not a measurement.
{"formula": "Pb0.733Sc0.267S", "space_group": "Fm-3m", "property": "random alloy", "of": {"alloy": "Pb1-xScxS", "x": 0.267}, "method": {"name": "r²SCAN+rVV10 on a special quasirandom cell of 60 atoms, at 0 K and without the entropy of mixing; the gap is HSE06's without spin–orbit coupling, from that cell's highest filled level to its lowest empty one", "program": "The DFT code, and icet 4.0 for the arrangement", "known_error": "In our tests on 27 semiconductors to which it gave under 1 eV, HSE06 missed the measured gap by 0.2 eV on average."}, "notes": ["The gap is that of one small arrangement, whose outermost levels may lie on a few atoms, so it can differ in a larger cell.", "Pb and Sc differ by an odd number of valence electrons. The cell has no spin and no defect to compensate that, where a real alloy may trap or compensate its carriers.", "Neither end member was found to have moments, and the cell was calculated without spin.", "Spin–orbit coupling is left out, which may narrow the gap.", "The distances are means over each shared site's 6 nearest atoms in the structure that is given, and leave out any bond that the cell has formed since."], "caution": "Some of these results are doubtful; see the notes after them.", "structure": {"cell": {"a": 5.891}, "sites": [[{"Pb": 0.733, "Sc": 0.267}, "4a", 0, 0, 0], ["S", "4b", 0.5, 0.5, 0.5]], "relaxed_in": "r²SCAN+rVV10", "starting_structure": "one between the relaxed PbS and ScS, both begun in the structure of PbS, which is a measured one from the Crystallography Open Database"}, "values": {"band_gap_eV": 0.74, "mixing_energy_meV_per_atom": 32.7, "interaction_parameter_eV_per_shared_site": 0.334, "formation_energy_eV_per_atom": -1.033, "density_g_per_cm3": 6.47, "volume_Å3_per_atom": 25.13, "volume_above_vegards_law_percent": 8.0, "mean_lengths_of_the_given_structures_bonds_Å": {"Pb–S": 3.13, "Sc–S": 2.65}}, "ground_state": {"method": "r²SCAN+rVV10", "program": "dft", "energy_above_hull_meV_per_atom": 114}, "notes_on_the_results": {"notes": ["The cell didn't keep the structure that is given, since its atoms moved up to 1.2 Å from their sites and it was strained by 10%, so its values are those of a distorted form.", "Among measured and predicted phases the hull is of PbS (Fm-3m), PbSc2S4 (Pnma) and Pb, and lies 81 meV per atom below the end members in this structure, from which the mixing energy is taken.", "The structure is the supercell's average, in PbS's symmetry, and the atoms lie up to 1.21 Å from its sites. A learned potential took the relaxation's first steps, and DFT finished it.", "The formation energy is relative to fcc Pb, hcp Sc (ferromagnetic in r²SCAN+rVV10, unlike the real metal; the moments lower that metal by about 40 meV per Sc atom) and orthorhombic S₈."]}, "run_times": {"this_property": ["r²SCAN+rVV10 single point, 2 runs (2 atoms, 6×6×6 k-mesh): 3 s and 5 s (spin-polarised) on 4 vCPUs (Intel Xeon 6975P-C).", "r²SCAN+rVV10 relaxation, 2 runs (2 atoms): 5 s (7×7×7 k-mesh, 5 steps) and 5 s (9×9×9 k-mesh, 4 steps) on 4 vCPUs (Intel Xeon 6975P-C).", "r²SCAN+rVV10 single point with band energies, 2 runs (2 atoms, 432 k-points): 3 s (bands at 12 k-points) and 9 s (bands at 97 k-points) on 4 vCPUs.", "r²SCAN+rVV10+SOC single point with band energies, 2 runs (2 atoms, 6×6×6 k-mesh): 3 s (bands at 7 k-points) and 6 s (with a search for the band edges over many further k-points) on 4 vCPUs.", "The learned potential PET-MAD, first guess at the structure, which DFT may not use (2 atoms): 9 s on 4 vCPUs (AMD EPYC).", "r²SCAN+rVV10 single point, 5 runs (2 atoms): from 6 s (6×6×6 k-mesh, spin-polarised) to 9 s (12×12×12 k-mesh, spin-polarised, light settings) on 4 vCPUs (Intel Xeon), summing to 33 s.", "r²SCAN+rVV10 single point (60 atoms, 64 k-points): 5.1 min on 16 vCPUs (Intel Xeon).", "r²SCAN+rVV10 relaxation, 6 runs (2 atoms): from 7 s (1,024 k-points, spin-polarised, 2 steps) to 21 s (8×8×8 k-mesh, spin-polarised, 8 steps) on 4 vCPUs (Intel Xeon), summing to 78 s.", "r²SCAN+rVV10 relaxation (60 atoms, 36 k-points, 5 steps): 5.9 min on 16 vCPUs (Intel Xeon).", "r²SCAN+rVV10 single point with band energies (2 atoms, 11×11×11 k-mesh, bands at 199 k-points): 7 s on 4 vCPUs (Intel Xeon).", "r²SCAN+rVV10 single point with band energies, 3 runs (60 atoms, 18 k-points): from 1.9 min (bands at 15 k-points) to 8.3 min (bands at 96 k-points) on 16 vCPUs (Intel Xeon), summing to 17 min.", "The learned potential PET-MAD, relaxations of the shaken end members, with the choice of their supercell (60 atoms): 40 s on 4 vCPUs (AMD EPYC).", "icet and the learned potential PET-MAD, search for a special quasirandom structure, and its relaxation to start DFT from (60 atoms): 96 s on 4 vCPUs (AMD EPYC).", "r²SCAN+rVV10 relaxation, unconverged, 5 runs (60 atoms, 36 k-points): from 6.8 min to 12 min (both of those: 6 steps) on 16 vCPUs (Intel Xeon), summing to 43 min.", "HSE06 single point with band energies (60 atoms, 8 k-points, bands at 3 k-points): 7.3 min on 32 vCPUs (Intel Xeon).", "Together these used 23 vCPU-hours.", "Of these, the runs added for a random alloy's supercell (methods run: r²SCAN+rVV10, a learned potential, HSE06) used 23 vCPU-hours.", "A calculation may also rest on runs that weren't added for it.", "Its runs, timed or not, include those on its pure end members."]}}